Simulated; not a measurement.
{"formula": "Ba3CuRu2O9", "space_group": "P2_1/m", "property": "relaxed structure and formation energy", "method": {"name": "r²SCAN", "program": "dft", "known_error": "On oxides and halides in our tests, it missed measured formation enthalpies by 0.07 eV per atom and volumes by 1% on average. Its competing phases and elements may have used any of our builds. Put on one zero, their energies agreed within 0.13 meV per atom in nine of ten, but about one magnetic run in fifty ended in another state."}, "notes": ["A learned potential took the relaxation's first steps, and DFT finished it. No distortion of lower symmetry was looked for, except any that an order of spins or orbitals brings, so the crystal may be unstable against one.", "The hull is built from a list of measured and predicted phases of these elements, in the same method. Most of those were relaxed by a learned potential and then loosely by DFT, which in a few left the potential's cell as it was.", "In our tests the cohesive energies of 22 transition metals missed by 0.4 eV per atom on average, and a compound carries its elements' errors in proportion.", "A label such as Ba1 counts that element's sites, in the structure's order.", "The formation energy is relative to bcc Ba, fcc Cu, hcp Ru and O₂ molecules.", "r²SCAN binds monovalent Cu in oxides too weakly against divalent Cu and the metal, by about 0.1 eV for each Cu atom in our test against measurement. So it makes Cu₂O unstable against CuO and Cu, though the real one is stable.", "Its gap is called direct or indirect in the zone of the magnetic cell, which is twice as large as the crystal's primitive cell and folds its bands.", "The calculation leaves out spin–orbit coupling, which is strong on Ru, and can change or remove the moments, and with them the order and any gap.", "r²SCAN can choose the wrong magnetic order, or give one to a crystal that really has none."], "caution": "Some of these results are doubtful; see the notes after them.", "values": {"formation_energy_eV_per_atom": -2.0, "energy_above_hull_meV_per_atom": 0, "cohesive_energy_eV_per_atom": 5.21, "band_gap_eV": 1.0, "gap_is_direct": false, "least_direct_gap_eV": 1.02, "density_g_per_cm3": 6.64, "volume_Å3_per_atom": 13.71, "magnetic_order": "antiferromagnetic", "kind_of_order_is_decided_in_this_method": false, "net_moment_μB_per_formula_unit": 0.0, "dimensions_of_bonding": 3, "is_polar": false, "nearest_neighbours_Å": {"Ru–O": 1.88, "Cu–O": 1.95, "Ba–O": 2.76}, "neighbours": {"Ba1 and Ba2": "12 O at 2.76 to 3.27 Å", "Cu": "6 O (2 at 1.95, 2 at 2.00 and 2 at 2.36 Å) [CuO₆ octahedron, uneven bonds]", "Ru": "6 O at 1.88 to 2.06 Å [RuO₆ octahedron, angles 79 to 97°]", "O1, O2 and O3": "2 Ru at 2.02 to 2.06 Å (83 to 86° apart) and 4 Ba at 2.80 to 2.99 Å", "O4 and O6": "1 Ru at 1.91 Å, 1 Cu at 1.95 to 2.00 Å (Ru–O–Cu 165 to 175°) and 4 Ba at 2.76 to 3.27 Å", "O5": "1 Ru at 1.88 Å, 1 Cu at 2.36 Å (Ru–O–Cu 177°) and 4 Ba at 2.79 to 2.98 Å"}, "shortest_distances_of_other_pairs_Å": {"Ru–Ru": 2.74, "Ba–Ru": 3.44, "Ba–Cu": 3.54, "Cu–Ru": 3.83, "Ba–Ba": 3.95}, "lowest_mixture_of_other_formulas": [{"formula": "Ba5Ru3O12", "space_group": "Pnma", "share_of_atoms": 0.444, "formation_energy_eV_per_atom": -2.221, "structure_is_by_analogy": true}, {"formula": "Ba4Ru3O12", "space_group": "R-3m", "share_of_atoms": 0.422, "formation_energy_eV_per_atom": -2.063, "structure_is_from": "our own calculations"}, {"formula": "CuO", "space_group": "C2/c", "share_of_atoms": 0.133, "formation_energy_eV_per_atom": -0.771, "structure_is_from": "the Materials Project"}], "energy_above_that_mixture_meV_per_atom": -39}, "structure": {"cell": {"a": 5.652, "b": 14.194, "c": 5.85, "beta": 118.83}, "sites": [["Ba", "2e", 0.0319, 0.25, 0.0428], ["Ba", "4f", 0.3123, 0.5917, 0.6422], ["Cu", "2a", 0, 0, 0], ["Ru", "4f", 0.3643, 0.1534, 0.709], ["O", "2e", 0.0639, 0.25, 0.5674], ["O", "2e", 0.5095, 0.25, 0.0089], ["O", "2e", 0.5131, 0.25, 0.5584], ["O", "4f", 0.2001, 0.0782, 0.8648], ["O", "4f", 0.2123, 0.0837, 0.3982], ["O", "4f", 0.2919, 0.5921, 0.1296]], "relaxed_in": "r²SCAN", "before_relaxation": {"source": "a calculated one from the Materials Project", "space_group": "Cmcm", "cell": {"a": 5.675, "b": 10.277, "c": 14.221}, "sites": [["Ba", "4c", 0, 0.0195, 0.25], ["Ba", "8f", 0, 0.3223, 0.5903], ["Cu", "4a", 0, 0, 0], ["Ru", "8f", 0, 0.3528, 0.1536], ["O", "4c", 0, 0.5029, 0.25], ["O", "8f", 0, 0.1953, 0.0861], ["O", "8g", 0.2291, 0.2805, 0.25], ["O", "16h", 0.2484, 0.07, 0.5826]]}}, "notes_on_the_results": {"notes": ["The crystal's relaxation began in space group Cmcm with 30 atoms in the primitive cell, and didn't keep that symmetry.", "Through its 12 O, Ba1 shares faces with 6 Ba, 2 Cu and 6 Ru, and corners with 12 Ba. Through its 12 O, Ba2 shares faces with 7 Ba, 3 Cu and 4 Ru, and corners with 9 Ba and 3 Ru. Through its 6 O, Cu shares faces with 8 Ba, and corners with 6 Ru. Through its 6 O, Ru shares faces with 7 Ba and 1 Ru, and corners with 3 Ba and 3 Cu.", "No other structure of this formula was found to lie lower.", "The magnetic order is undecided, since the lowest states are too close to rank with confidence.", "Without a U, the gap in r²SCAN of a compound with moments on an open d shell can be several times too narrow."]}, "run_times": {"relaxation_and_ground_state": ["The learned potential PET-MAD, first guess at the structure, which DFT may not use (30 atoms): 17 s on 4 vCPUs (Intel Xeon).", "r²SCAN single point, 2 runs (30 atoms): 17 s (24 k-points, spin-polarised) and 23 s (50 k-points, light settings) on 4 vCPUs (AMD EPYC).", "r²SCAN single point, 29 runs (spin-polarised): from 10 s (30 atoms, 50 k-points, light settings) to 56 s (60 atoms, 36 k-points, light settings) on 16 vCPUs (AMD EPYC), summing to 14 min.", "r²SCAN relaxation, 8 runs (spin-polarised): from 21 s (30 atoms, 50 k-points, 6 steps) to 2.0 min (60 atoms, 30 k-points, 7 steps) on 16 vCPUs (AMD EPYC), summing to 9.3 min.", "r²SCAN single point with band energies, 3 runs (60 atoms, 48 k-points, spin-polarised): from 51 s (bands at 10 k-points) to 2.0 min (bands at 49 k-points) on 16 vCPUs (AMD EPYC), summing to 4.3 min.", "Together these used 7.4 vCPU-hours."]}}